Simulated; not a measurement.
{"formula": "Sc4TeS2", "space_group": "Cmcm", "property": "relaxed structure and formation energy", "method": {"name": "r²SCAN", "program": "dft", "known_error": "On compounds other than oxides and halides in our tests, it missed measured formation enthalpies by 0.06 eV per atom and volumes by 1.6% on average. Its competing phases and elements may have used any of our builds. Put on one zero, their energies agreed within 0.13 meV per atom in nine of ten, but about one magnetic run in fifty ended in another state."}, "notes": ["A learned potential took the relaxation's first steps, and DFT finished it. No distortion of lower symmetry was looked for, except any that an order of spins or orbitals brings, so the crystal may be unstable against one.", "The values with spin–orbit coupling rest on a further run, with no atom moved. All the others leave it out.", "The hull is built from a list of measured and predicted phases of these elements, in the same method. Most of those were relaxed by a learned potential and then loosely by DFT, which in a few left the potential's cell as it was.", "In our tests the cohesive energies of 22 transition metals missed by 0.4 eV per atom on average, and a compound carries its elements' errors in proportion.", "The states at the Fermi level are averaged over about 0.1 eV.", "A label such as Sc1 counts that element's sites, in the structure's order.", "The formation energy is relative to hcp Sc (ferromagnetic in r²SCAN, unlike the real metal; the moments lower that metal by about 40 meV per Sc atom), trigonal Te and orthorhombic S₈.", "Our list of phases has no other structure of this formula, so none was compared."], "values": {"formation_energy_eV_per_atom": -1.586, "energy_above_hull_meV_per_atom": 26, "cohesive_energy_eV_per_atom": 5.06, "band_gap_eV": 0.0, "states_at_fermi_level_per_eV_per_atom": 0.6, "unenhanced_sommerfeld_coefficient_mJ_per_K2_per_mol_of_atoms": 1.4, "density_g_per_cm3": 4.32, "volume_Å3_per_atom": 20.38, "magnetic_order": "none", "formation_energy_with_spin_orbit_eV_per_atom": -1.583, "band_gap_with_spin_orbit_eV": 0.0, "states_at_fermi_level_with_spin_orbit_per_eV_per_atom": 0.59, "dimensions_of_bonding": 3, "is_polar": false, "nearest_neighbours_Å": {"Sc–S": 2.48, "Sc–Te": 2.9}, "neighbours": {"Sc1": "4 S at 2.60 Å, 2 Te at 3.36 Å and 2 Sc at 3.55 Å [ScS₄Te₂ octahedron]", "Sc2": "2 S at 2.48 Å (148° apart), 2 Te at 2.90 Å and 4 Sc at 3.40 Å [1 more Te at 3.90 Å]", "Sc3": "3 S (1 at 2.50 and 2 at 2.57 Å), 2 Te at 2.98 Å and 6 Sc at 3.35 to 3.55 Å", "Te": "8 Sc (2 at 2.90, 4 at 2.98 and 2 at 3.36 Å)", "S": "6 Sc at 2.48 to 2.60 Å"}, "lowest_mixture_of_other_formulas": [{"formula": "ScS", "space_group": "P6_3/mmc", "share_of_atoms": 0.457, "formation_energy_eV_per_atom": -2.123, "structure_is_by_analogy": true}, {"formula": "Sc8Te3", "space_group": "C2/m", "share_of_atoms": 0.314, "formation_energy_eV_per_atom": -0.761, "structure_is_from": "the Materials Project"}, {"formula": "Sc2TeS", "space_group": "P6_3/mmc", "share_of_atoms": 0.229, "formation_energy_eV_per_atom": -1.759, "structure_is_by_analogy": true}], "energy_above_that_mixture_meV_per_atom": 26}, "structure": {"cell": {"a": 3.746, "b": 12.22, "c": 12.466}, "sites": [["Sc", "4a", 0, 0, 0], ["Sc", "4c", 0, 0.4223, 0.25], ["Sc", "8f", 0, 0.2658, 0.6158], ["Te", "4c", 0, 0.1035, 0.25], ["S", "8f", 0, 0.3656, 0.0588]], "relaxed_in": "r²SCAN", "before_relaxation": {"source": "a calculated one from the Alexandria database", "space_group": "Cmcm", "cell": {"a": 3.745, "b": 12.21, "c": 12.544}, "sites": [["Sc", "4a", 0, 0, 0], ["Sc", "4c", 0, 0.4212, 0.25], ["Sc", "8f", 0, 0.2672, 0.6155], ["Te", "4c", 0, 0.1035, 0.25], ["S", "8f", 0, 0.3654, 0.0593]]}}, "notes_on_the_results": {"notes": ["Through its 2 Te and 4 S, Sc1 shares edges with 12 Sc, and corners with 10 Sc (Sc–S/Te–Sc 136 to 179°). Through its 2 Te and 2 S, Sc2 shares edges with 6 Sc, and corners with 12 Sc (Sc–S/Te–Sc 80 to 167°). Through its 2 Te and 3 S, Sc3 shares edges with 9 Sc, and corners with 11 Sc (Sc–S/Te–Sc 85 to 179°).", "The relaxed crystal is itself among the listed phases, one from Alexandria.", "No lower state came from starting with parallel or opposed spins."]}, "run_times": {"relaxation_and_ground_state": ["The learned potential PET-MAD, first guess at the structure, which DFT may not use (14 atoms): 11 s on 4 vCPUs (AMD EPYC).", "r²SCAN single point, 2 runs (14 atoms): 13 s (40 k-points, spin-polarised) and 14 s (180 k-points, light settings) on 4 vCPUs (AMD EPYC).", "r²SCAN single point, 10 runs: from 9 s to 21 s (both of those: 14 atoms, 180 k-points, spin-polarised, light settings) on 16 vCPUs (AMD EPYC), summing to 2.3 min.", "r²SCAN relaxation (14 atoms, 180 k-points, 7 steps): 13 s on 16 vCPUs (AMD EPYC).", "r²SCAN single point with band energies (14 atoms, 192 k-points, bands at 147 k-points): 20 s on 16 vCPUs (AMD EPYC).", "r²SCAN single point with density of states (14 atoms, 96 k-points, 768-point k-mesh for the density of states): 15 s on 16 vCPUs (AMD EPYC).", "r²SCAN+SOC single point with density of states (14 atoms, 96 k-points, 768-point k-mesh for the density of states): 43 s on 16 vCPUs (AMD EPYC).", "Together these used 63 vCPU-minutes."]}}